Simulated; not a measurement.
{"material": "amorphous SiO₂/largely crystalline HfO₂ with an oxide layer of 50% Gd and 50% Yb", "family": "dipole layers between amorphous silica and largely crystalline hafnia", "design": {"dopant": "Gd", "codopant": "Yb", "share": 50}, "added_cations_1e14_per_cm2": {"Gd": 3.63, "Yb": 3.63}, "method": "Learned potentials made this structure. NEP89 quenched the two films, and PET-MAD relaxed them, and then, with every mass set to 25 u, melted the middle of the stack at 5000 K, held it at 3200 K for 4.5 ps, cooled it to 1400 K in 9 ps and then to 100 K, and relaxed it. r²SCAN in VASP at 420 eV (PAW, Γ point, dipole correction) then relaxed it for up to 12 steps, towards 0.12 eV/Å. Atoms tagged 0 stayed where the potentials put them, and those tagged 2 moved as one body. A threshold shift is the vacuum step of a blank, which is the same stack with a layer of HfO₂, less this stack's. The learned potential is poor for open 4f shells, so it melted Y in place of Gd, and only the DFT relaxation tells the two apart. There Gd is trivalent, with its 4f electrons held in the core, so their levels are left out of the gap. The learned potential is poor for open 4f shells, so it melted Lu in place of Yb, and only the DFT relaxation tells the two apart. There Yb is trivalent, with its 4f electrons held in the core, so their levels are left out of the gap. Our DFT code has no PAW file of Eu, Gd or Yb with 4f in the core, so VASP calculated these cells. The undoped ones are our DFT code's.", "check_against_measurements": "This method missed its check: for six elements, differences between mean shifts were 0.32 V off, where 0.25 was allowed and predicting no change gives 0.44. That supports a large change's direction, and not its size. The other quantities are unchecked. Measured with Gd alone, in other stacks: about −0.35 V from a cap of unknown dose, though +0.11 V without the gate's silicon overlayer (Caraveo-Frescas et al., Applied Physics Letters, 2012). No measured shift was compared for Yb.", "limits": "There is no silicon channel, gate metal or fixed charge, and the layer was put at the interface by hand. The potentials have no explicit long-range electrostatics. PET-MAD's energies favour large dipoles more than r²SCAN's do, so it probably exaggerates differences between layers. The slab's free faces can set its gap. The melt's height is fixed by an assumed volume for each oxide, which the added thickness mostly repeats.", "note": "This is one small glass. Its step scatters from glass to glass by 0.6 to 1.2 V, depending on the layer, so only the mean of many is a prediction. A state's shares are of its weight inside VASP's PAW spheres, and another division would give other shares.", "zero_of_the_shifts": "The blank only adds HfO₂ to HfO₂, which should shift nothing, yet its vacuum step lies 0.26 ± 0.05 V from that of the stack with no layer, for an unknown cause. So the zero of these shifts is unsure by about that much, and those from the blank were mostly more negative than the measured ones.", "threshold_shift_of_all_cells_V": {"mean": -0.424, "standard_error": 0.083, "cells": 128, "mean_from_the_stack_with_no_layer": -0.159}, "r2SCAN": {"vacuum_step_hafnia_less_silica_eV": -2.163, "slab_gap_eV": 3.041, "highest_filled_state_shares": {"O": 0.93, "Si": 0.01, "Hf": 0.01, "Yb": 0.05, "Gd": 0.01}, "lowest_empty_state_shares": {"O": 0.13, "Si": 0.0, "Hf": 0.84, "Yb": 0.03, "Gd": 0.0}, "threshold_shift_V": 0.775, "largest_force_left_eV_per_angstrom": 0.242, "dopants": {"Gd": {"effective_coordination_number": 4.97, "oxygen_bond_angstrom": 2.277, "share_of_its_oxygens_on_Si": 0.47, "share_of_its_oxygens_on_Hf": 0.71}, "Yb": {"effective_coordination_number": 5.85, "oxygen_bond_angstrom": 2.212, "share_of_its_oxygens_on_Si": 0.43, "share_of_its_oxygens_on_Hf": 0.76}}, "Si_O_Si_bridges": 40, "oxygens_on_one_Si": 16, "O_O_bonds": 0}, "structure_from_the_learned_potentials": {"cell_angstrom": [10.5, 10.5, 29.0], "elements": "O O O Si O O Si Si O O O O O O Si O O Si Si O O O Si O O Si Si Si Si O O O Si Si O O O O O O O O O Si O Si O O O O O O Si Si Si O Si O Si O Si O O Si O Si Si O O O O O O O Hf O O O Hf O O O Hf O O O O Hf Hf Hf O Hf Hf Hf O Hf Hf O Hf O Hf Hf O O O Hf Hf O O O O O Hf O O O Hf O O O Hf Hf O Hf O Hf Hf O O O O O O O O O Hf O O O O O O O O Yb Yb O O O O O Gd O Gd O Yb Gd O Gd Yb O O O", "tags": "00101011101100111000011000001111010101111000110011001100011111110000110021212221121112122211212111211121221221111212221222212111111222112222121211111111111111111111", "positions_angstrom": [[1.993, 1.491, 8.727], [4.124, 2.274, 7.33], [7.795, 5.332, 15.856], [9.264, 4.665, 5.806], [8.67, 8.601, 9.712], [5.684, 2.677, 5.299], [5.005, 10.162, 9.342], [2.473, 3.786, 11.103], [8.011, 2.866, 9.684], [8.797, 4.752, 7.361], [7.518, 9.016, 12.123], [10.038, 5.328, 12.31], [2.145, 7.383, 7.79], [10.11, 0.345, 8.483], [7.4, 5.354, 10.434], [6.791, 1.974, 11.846], [3.306, 3.3, 9.774], [0.971, 0.713, 7.72], [4.201, 2.12, 5.724], [4.209, 0.537, 5.362], [8.827, 8.846, 5.816], [2.409, 2.956, 12.618], [8.788, 10.083, 9.033], [0.707, 1.694, 6.437], [6.186, 9.282, 5.795], [2.077, 8.446, 6.558], [9.853, 7.606, 6.126], [4.667, 9.713, 6.183], [8.501, 10.186, 16.775], [2.067, 9.798, 12.004], [3.295, 5.194, 14.218], [6.989, 6.844, 10.81], [0.854, 7.152, 8.755], [3.477, 3.668, 13.721], [7.365, 2.613, 7.43], [3.243, 5.062, 11.598], [4.688, 10.034, 7.772], [3.544, 9.997, 9.977], [5.216, 5.045, 16.336], [1.163, 8.478, 9.77], [3.295, 7.663, 11.146], [10.065, 7.369, 7.752], [2.804, 2.816, 5.152], [7.881, 3.848, 8.347], [5.741, 1.113, 9.637], [7.14, 1.624, 10.298], [1.689, 9.894, 7.162], [1.978, 3.761, 7.428], [8.97, 5.124, 10.036], [4.931, 3.383, 13.082], [3.549, 8.567, 5.882], [7.71, 10.076, 7.819], [2.483, 8.945, 10.678], [10.421, 5.031, 10.782], [2.926, 2.761, 8.297], [8.186, 3.61, 5.133], [1.425, 3.113, 6.043], [7.118, 4.572, 11.878], [7.319, 8.451, 10.659], [8.231, 0.455, 10.268], [6.481, 3.273, 12.727], [7.309, 3.357, 14.088], [6.022, 9.028, 9.877], [6.322, 6.016, 15.638], [9.304, 6.249, 5.389], [7.235, 2.443, 5.807], [7.643, 9.903, 6.208], [7.726, 0.898, 5.517], [6.745, 4.87, 9.021], [0.804, 5.928, 9.754], [0.268, 4.088, 5.472], [0.856, 7.983, 5.574], [8.296, 4.846, 23.815], [4.408, 9.918, 18.013], [1.751, 3.094, 23.439], [7.175, 9.829, 17.642], [8.293, 1.347, 23.81], [0.28, 10.095, 22.053], [9.666, 8.344, 22.34], [8.948, 7.098, 14.07], [4.754, 8.661, 13.49], [0.278, 3.096, 22.051], [5.66, 8.288, 18.009], [1.266, 4.973, 16.674], [9.33, 3.392, 17.965], [3.003, 10.102, 21.855], [4.317, 8.332, 20.22], [1.752, 10.095, 23.441], [1.752, 6.593, 23.434], [7.003, 6.594, 23.442], [8.818, 1.245, 16.594], [8.139, 3.281, 19.703], [4.418, 8.346, 22.337], [0.225, 8.049, 18.48], [3.046, 8.347, 23.807], [3.348, 10.112, 19.643], [0.169, 4.898, 18.233], [6.433, 6.341, 18.301], [6.999, 3.094, 23.439], [3.867, 6.978, 17.896], [2.989, 2.894, 19.669], [5.461, 4.558, 18.335], [0.603, 1.346, 23.867], [0.882, 7.857, 16.626], [3.046, 4.844, 23.805], [9.666, 1.345, 22.339], [3.15, 1.491, 16.644], [5.855, 8.348, 23.867], [5.528, 3.094, 22.049], [0.86, 3.7, 10.767], [4.244, 1.371, 20.278], [3.064, 2.739, 14.999], [8.662, 5.176, 13.787], [3.005, 6.596, 21.851], [9.759, 3.712, 14.718], [5.53, 6.596, 22.052], [4.413, 1.344, 22.339], [0.605, 4.847, 23.865], [1.217, 6.308, 19.235], [8.254, 10.095, 21.856], [7.001, 10.095, 23.439], [9.664, 4.845, 22.34], [8.296, 8.345, 23.813], [7.905, 6.517, 19.73], [0.605, 8.342, 23.866], [3.048, 6.82, 19.704], [2.968, 9.564, 13.777], [1.135, 3.346, 19.194], [6.803, 3.098, 18.091], [9.136, 1.431, 20.006], [2.249, 7.766, 14.243], [8.253, 6.595, 21.857], [0.28, 6.594, 22.045], [5.854, 4.845, 23.864], [1.209, 1.718, 16.435], [3.942, 4.834, 19.938], [4.417, 4.844, 22.335], [5.852, 1.344, 23.866], [2.999, 3.09, 21.852], [3.045, 1.346, 23.815], [2.211, 1.047, 18.701], [8.25, 3.098, 21.855], [1.876, 8.714, 19.436], [5.532, 10.096, 22.046], [3.965, 3.031, 17.914], [8.164, 9.926, 19.709], [8.06, 3.189, 16.146], [9.702, 9.848, 17.953], [8.586, 9.409, 15.395], [6.775, 4.73, 20.069], [9.304, 6.543, 18.208], [9.37, 4.834, 20.188], [6.945, 8.426, 14.031], [3.626, 0.118, 15.377], [2.661, 6.379, 16.012], [6.253, 6.196, 13.994], [4.069, 6.661, 12.714], [0.85, 2.129, 14.348], [9.458, 8.295, 20.194], [0.053, 8.484, 14.687], [0.079, 1.562, 18.196], [0.972, 10.44, 14.297], [6.127, 7.606, 16.11], [6.857, 8.293, 19.705]]}, "structure_after_r2SCAN": {"cell_angstrom": [10.5, 10.5, 29.0], "elements": "O O O Si O O Si Si O O O O O O Si O O Si Si O O O Si O O Si Si Si Si O O O Si Si O O O O O O O O O Si O Si O O O O O O Si Si Si O Si O Si O Si O O Si O Si Si O O O O O O O Hf O O O Hf O O O Hf O O O O Hf Hf Hf O Hf Hf Hf O Hf Hf O Hf O Hf Hf O O O Hf Hf O O O O O Hf O O O Hf O O O Hf Hf O Hf O Hf Hf O O O O O O O O O Hf O O O O O O O O Yb Yb O O O O O Gd O Gd O Yb Gd O Gd Yb O O O", "tags": "00101011101100111000011000001111010101111000110011001100011111110000110021212221121112122211212111211121221221111212221222212111111222112222121211111111111111111111", "positions_angstrom": [[1.993, 1.491, 8.727], [4.124, 2.274, 7.33], [7.611, 5.293, 15.726], [9.264, 4.665, 5.806], [8.684, 8.608, 9.706], [5.684, 2.677, 5.299], [4.998, 10.142, 9.34], [2.47, 3.713, 11.087], [8.011, 2.863, 9.682], [8.797, 4.752, 7.361], [7.527, 9.046, 12.106], [10.098, 5.266, 12.316], [2.145, 7.383, 7.79], [10.11, 0.345, 8.483], [7.41, 5.36, 10.44], [6.745, 1.984, 11.803], [3.336, 3.303, 9.765], [0.971, 0.713, 7.72], [4.201, 2.12, 5.724], [4.209, 0.537, 5.362], [8.827, 8.846, 5.816], [2.392, 2.827, 12.557], [8.791, 10.088, 9.028], [0.707, 1.694, 6.437], [6.186, 9.282, 5.795], [2.077, 8.446, 6.558], [9.853, 7.606, 6.126], [4.667, 9.713, 6.183], [8.467, 10.152, 16.736], [2.07, 9.725, 12.02], [3.172, 5.151, 14.218], [7.038, 6.853, 10.823], [0.854, 7.152, 8.755], [3.42, 3.671, 13.622], [7.365, 2.613, 7.43], [3.249, 4.935, 11.727], [4.688, 10.034, 7.772], [3.546, 9.954, 9.988], [5.047, 5.079, 16.332], [1.139, 8.476, 9.773], [3.246, 7.563, 11.071], [10.065, 7.369, 7.752], [2.804, 2.816, 5.152], [7.881, 3.848, 8.347], [5.729, 1.096, 9.622], [7.125, 1.619, 10.269], [1.689, 9.894, 7.162], [1.978, 3.761, 7.428], [8.978, 5.11, 10.061], [4.924, 3.349, 13.122], [3.549, 8.567, 5.882], [7.71, 10.076, 7.819], [2.481, 8.9, 10.672], [10.442, 5.008, 10.766], [2.926, 2.761, 8.297], [8.186, 3.61, 5.133], [1.425, 3.113, 6.043], [7.122, 4.578, 11.895], [7.335, 8.458, 10.647], [8.228, 0.462, 10.262], [6.459, 3.265, 12.709], [7.341, 3.297, 14.037], [6.026, 9.009, 9.867], [6.151, 6.006, 15.568], [9.304, 6.249, 5.389], [7.235, 2.443, 5.807], [7.643, 9.903, 6.208], [7.726, 0.898, 5.517], [6.752, 4.873, 9.031], [0.808, 5.918, 9.746], [0.268, 4.088, 5.472], [0.856, 7.983, 5.574], [8.197, 4.819, 23.764], [4.4, 9.843, 18.033], [1.652, 3.066, 23.388], [7.144, 9.789, 17.612], [8.194, 1.319, 23.76], [0.181, 10.067, 22.003], [9.567, 8.316, 22.29], [8.822, 7.015, 13.995], [4.685, 8.736, 13.41], [0.179, 3.068, 22.001], [5.631, 8.244, 17.993], [1.259, 4.889, 16.73], [9.265, 3.374, 17.936], [2.904, 10.074, 21.805], [4.224, 8.317, 20.218], [1.653, 10.067, 23.39], [1.653, 6.565, 23.384], [6.904, 6.566, 23.392], [8.748, 1.222, 16.548], [8.056, 3.264, 19.648], [4.319, 8.319, 22.287], [0.171, 8.005, 18.419], [2.947, 8.319, 23.756], [3.277, 10.088, 19.579], [0.129, 4.855, 18.251], [6.455, 6.31, 18.231], [6.9, 3.066, 23.389], [3.88, 6.9, 17.953], [2.918, 2.876, 19.634], [5.376, 4.593, 18.323], [0.504, 1.318, 23.816], [0.82, 7.791, 16.582], [2.947, 4.816, 23.755], [9.567, 1.317, 22.289], [3.056, 1.587, 16.582], [5.756, 8.32, 23.817], [5.429, 3.066, 21.999], [0.869, 3.67, 10.71], [4.136, 1.345, 20.246], [3.011, 2.73, 14.923], [8.665, 5.088, 13.742], [2.906, 6.568, 21.801], [9.734, 3.747, 14.769], [5.432, 6.568, 22.002], [4.314, 1.316, 22.289], [0.506, 4.82, 23.814], [1.149, 6.291, 19.216], [8.155, 10.067, 21.806], [6.902, 10.067, 23.389], [9.565, 4.817, 22.289], [8.197, 8.317, 23.762], [7.865, 6.489, 19.683], [0.506, 8.314, 23.815], [2.967, 6.815, 19.695], [2.931, 9.593, 13.812], [1.058, 3.295, 19.202], [6.73, 3.147, 18.023], [9.037, 1.413, 19.956], [2.288, 7.746, 14.231], [8.154, 6.567, 21.806], [0.182, 6.566, 21.995], [5.755, 4.817, 23.814], [1.119, 1.756, 16.378], [3.875, 4.806, 19.936], [4.318, 4.817, 22.285], [5.753, 1.316, 23.815], [2.9, 3.062, 21.802], [2.946, 1.318, 23.765], [2.163, 1.039, 18.624], [8.151, 3.07, 21.805], [1.828, 8.678, 19.346], [5.433, 10.068, 21.996], [3.897, 3.058, 17.896], [8.124, 9.88, 19.658], [8.016, 3.189, 16.123], [9.672, 9.828, 17.917], [8.574, 9.337, 15.377], [6.703, 4.719, 20.036], [9.268, 6.498, 18.173], [9.292, 4.799, 20.157], [6.866, 8.43, 13.995], [3.559, 0.129, 15.44], [2.664, 6.299, 16.046], [5.944, 6.244, 13.954], [3.92, 6.699, 12.779], [0.771, 2.087, 14.262], [9.407, 8.254, 20.149], [0.018, 8.376, 14.583], [0.018, 1.542, 18.14], [0.919, 10.389, 14.3], [6.007, 7.588, 16.093], [6.804, 8.25, 19.684]]}, "run_times": ["melt and quench of 2 cells with the learned potential PET-MAD, 64 runs (164 atoms): 2,868 to 4,470 s each on 4 vCPUs (AMD EPYC, Intel Xeon).", "r²SCAN relaxation in VASP, 128 runs (164 atoms): 917 to 5,126 s each on 16 vCPUs (AMD EPYC, Intel Xeon).", "HSE06 single point in VASP, 4 runs (164 atoms): 1,371 to 2,022 s each on 16 vCPUs (AMD EPYC, Intel Xeon)."]}